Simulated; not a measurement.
{"formula": "Ti5NiSn2", "space_group": "Pm", "property": "magnetic ground state among collinear orders", "method": {"name": "r²SCAN", "program": "dft", "known_error": "On metals with no moment on V to Ni or in an f shell in our tests, it told rightly whether a magnet has a net moment or is an antiferromagnet in 4 of 7, gave moments to 7 of 18 that have no magnetic order, and made weak magnets' moments several times too large. Its competing phases and elements may have used any of our builds. Put on one zero, their energies agreed within 0.13 meV per atom in nine of ten, but about one magnetic run in fifty ended in another state."}, "notes": ["The moments are spins alone, and a site's is that within a sphere whose radius is about 0.4 of its atom's shortest bond.", "A label such as Ti3 counts that element's sites, in the structure's order.", "The values with spin–orbit coupling rest on a further run, with no atom moved and the spins started along c. All the others leave it out.", "Plain r²SCAN's moments in the antiferromagnetic metals that we tested were about right where the measured ones are large, but 1 to 2 μB too high where those are about 2 μB or less. Plain r²SCAN also gives moments, small or large, to many metals that have no magnetic order."], "caution": "Some of these results are doubtful; see the notes after them.", "structure": {"cell": {"a": 5.672, "b": 4.618, "c": 5.86, "beta": 116.26}, "sites": [["Ti", "1a", 0, 0, 0], ["Ti", "1a", 0.0374, 0, 0.4831], ["Ti", "1a", 0.5182, 0, 0.5109], ["Ti", "1b", 0.2994, 0.5, 0.2313], ["Ti", "1b", 0.3665, 0.5, 0.7166], ["Ni", "1b", 0.8265, 0.5, 0.2117], ["Sn", "1a", 0.5146, 0, 0.0272], ["Sn", "1b", 0.8485, 0.5, 0.6801]], "relaxed_in": "r²SCAN", "starting_structure": "a calculated one from the Open Quantum Materials Database"}, "values": {"magnetic_order": "antiferromagnetic", "kind_of_order_is_decided_in_this_method": true, "net_moment_μB_per_formula_unit": 0.0, "site_moments_μB": {"Ti3": [0.82, -0.82], "Ti1": [0.76, -0.76], "Ti2": [0.45, -0.45], "Ti4": [0.52, -0.52], "Ti5": [0.62, -0.62], "Ni": [0.28, -0.28]}, "with_spin_orbit": {"sizes_of_spin_moments_μB": {"Ti": {"from": 0.45, "to": 0.81}, "Ni": 0.28}}, "without_it_on_the_same_k_points": {"sizes_of_spin_moments_μB": {"Ti": {"from": 0.45, "to": 0.81}, "Ni": 0.28}}, "list_of_orders": [{"order": "spins opposed in none of the Ti–Ti pairs at 2.69 Å, none at 2.80 Å, none of the Ni–Ti pairs at 2.87 Å, none of the Ti–Ti pairs at 2.88 Å and half at 3.02 Å (0.4 to 0.9 μB on Ti)", "energy_meV_per_magnetic_atom": -9.6}, {"order": "spins opposed in none of the Ti–Ti pairs at 2.69 Å, none at 2.80 Å, none of the Ni–Ti pairs at 2.87 Å, all of the Ti–Ti pairs at 2.88 Å and none at 3.02 Å (0.6 to 0.9 μB on Ti)", "energy_meV_per_magnetic_atom": -2.9}, {"order": "parallel spins (0.9 μB on Ti and 0.4 μB on Ni)", "energy_meV_per_magnetic_atom": 0}, {"order": "spins opposed in all of the Ti–Ti pairs at 2.69 Å, none at 2.80 Å, none of the Ni–Ti pairs at 2.87 Å, half of the Ti–Ti pairs at 2.88 Å and none at 3.02 Å (0.6 to 1.0 μB on only 4/5 of the Ti)", "energy_meV_per_magnetic_atom": 15.6}]}, "ground_state": {"method": "r²SCAN", "program": "dft", "energy_above_hull_meV_per_atom": 96}, "notes_on_the_results": {"notes": ["By their coarse meshes of k-points, the list's energies can be several meV off.", "The crystal's relaxation began in space group Amm2 with 8 atoms in the primitive cell, and didn't keep that symmetry.", "Spins are opposed in all of the Ti2–Ti3 pairs at 2.66 Å and in none of the Ti4–Ti5 pairs at 2.70 Å.", "This is the lowest state found from 28 collinear starts. The list's distances and energies, per Ti, are from rougher runs with fewer k-points, on the structure relaxed from parallel spins. The order that ends lowest has none of Ti–Ti at 2.69 Å, none at 2.80 Å, none of Ni–Ti at 2.87 Å, all of Ti–Ti at 2.88 Å and half at 3.02 Å opposed. With the two compared states relaxed and with the full k-points, this state lies 42 meV per Ti below parallel spins. The list leaves out further states, from +16.8 up.", "This order ends lower than any in the list, after a relaxation that strains the crystal by up to 4.4% and shifts atoms by up to 0.29 Å."]}}